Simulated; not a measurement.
{"series": "Nb adatoms on faces of Mo", "what_changes": "the face", "about": "These values are gathered from the members' own records, and the series may have further members that aren't given here. A pair of members is compared in the methods that have both. The methods disagree on it if two put it in opposite orders, each by more than any stated margin, and it's otherwise too close to tell if one is within that margin. Signs are counted likewise. A percentage is null where the mean size is within the margin. Agreement between methods doesn't show that they're right.", "quantities": [{"quantity": "barrier for hopping, in the easiest direction, in eV", "methods_and_checks": ["Plane-wave PAW in the DFT code. Sites and paths were searched on a learned potential that was corrected to each member's first method, and were converged in every semilocal one, while any hybrid's values are single points. A barrier for hopping is the highest saddle on the lowest route that was found from the adatom's lowest site to a copy of it, less that site's energy. On flat faces, mostly of metals, r²SCAN+rVV10's barriers have a median error of 26% against 87 measurements, which misses our mark of 20%."], "members": [{"member": "Mo(100)", "note": "Its own record lists a doubt.", "PBEsol": 1.093, "r²SCAN+rVV10": 1.019, "RPBE": 1.12}, {"member": "Mo(110)", "r²SCAN+rVV10": 0.453, "PBEsol": 0.454, "RPBE": 0.433}, {"member": "Mo(211)", "note": "Its own record lists a doubt.", "r²SCAN+rVV10": 0.501, "PBEsol": 0.515, "RPBE": 0.493}], "agreement": {"margin": 0.02, "all methods": {"on_each_member's_sign": {"agree": 3, "disagree": 0}, "on_each_pair's_order": {"agree": 3, "disagree": 0}}, "r²SCAN+rVV10 against PBEsol": {"on_each_member's_sign": {"agree": 3, "disagree": 0}, "on_each_pair's_order": {"agree": 3, "disagree": 0}, "mean_difference": -0.0297, "mean_absolute_difference_as_percent_of_the_mean_size": 4.3, "mean_absolute_difference_in_changes_between_members_as_percent_of_their_mean_size": 11.4}, "RPBE against PBEsol": {"on_each_member's_sign": {"agree": 3, "disagree": 0}, "on_each_pair's_order": {"agree": 3, "disagree": 0}, "mean_difference": -0.00533, "mean_absolute_difference_as_percent_of_the_mean_size": 3.4, "mean_absolute_difference_in_changes_between_members_as_percent_of_their_mean_size": 7.7}}}, {"quantity": "barrier for exchange with a surface atom, in eV", "methods_and_checks": ["Plane-wave PAW in the DFT code. Sites and paths were searched on a learned potential that was corrected to each member's first method, and were converged in every semilocal one, while any hybrid's values are single points. In an exchange the adatom takes a surface atom's place, and that atom becomes the adatom. On flat faces, mostly of metals, r²SCAN+rVV10's barriers have a median error of 26% against 87 measurements, which misses our mark of 20%."], "members": [{"member": "Mo(100)", "note": "Its own record lists a doubt.", "PBEsol": 1.527, "r²SCAN+rVV10": 1.559, "RPBE": 1.546}, {"member": "Mo(211)", "note": "Its own record lists a doubt.", "r²SCAN+rVV10": 1.321, "PBEsol": 1.248, "RPBE": 1.153}], "agreement": {"margin": 0.02, "all methods": {"on_each_member's_sign": {"agree": 2, "disagree": 0}, "on_each_pair's_order": {"agree": 1, "disagree": 0}}, "r²SCAN+rVV10 against PBEsol": {"on_each_member's_sign": {"agree": 2, "disagree": 0}, "on_each_pair's_order": {"agree": 1, "disagree": 0}, "mean_difference": 0.0525, "mean_absolute_difference_as_percent_of_the_mean_size": 3.8, "mean_absolute_difference_in_changes_between_members_as_percent_of_their_mean_size": 14.7}, "RPBE against PBEsol": {"on_each_member's_sign": {"agree": 2, "disagree": 0}, "on_each_pair's_order": {"agree": 1, "disagree": 0}, "mean_difference": -0.038, "mean_absolute_difference_as_percent_of_the_mean_size": 4.1, "mean_absolute_difference_in_changes_between_members_as_percent_of_their_mean_size": 40.9}}}, {"quantity": "adsorption energy, in eV", "methods_and_checks": ["Plane-wave PAW in the DFT code. Sites and paths were searched on a learned potential that was corrected to each member's first method, and were converged in every semilocal one, while any hybrid's values are single points. An adsorption energy is from the clean slab and the free atom, and is negative where the atom binds. Against 26 measured adsorption energies of metal atoms, nearly all on metals, r²SCAN+rVV10's median error is 26% (0.53 eV; always guessing the measured median gives 15%), and it binds too strongly in 21. That misses our mark of 10%."], "members": [{"member": "Mo(100)", "note": "Its own record lists a doubt.", "PBEsol": -7.931, "r²SCAN+rVV10": -6.787, "RPBE": -6.57}, {"member": "Mo(110)", "r²SCAN+rVV10": -5.981, "PBEsol": -6.808, "RPBE": -5.667}, {"member": "Mo(211)", "note": "Its own record lists a doubt.", "r²SCAN+rVV10": -6.401, "PBEsol": -7.333, "RPBE": -6.048}], "agreement": {"margin": 0.02, "all methods": {"on_each_member's_sign": {"agree": 3, "disagree": 0}, "on_each_pair's_order": {"agree": 3, "disagree": 0}}, "r²SCAN+rVV10 against PBEsol": {"on_each_member's_sign": {"agree": 3, "disagree": 0}, "on_each_pair's_order": {"agree": 3, "disagree": 0}, "mean_difference": 0.968, "mean_absolute_difference_as_percent_of_the_mean_size": 13.2, "mean_absolute_difference_in_changes_between_members_as_percent_of_their_mean_size": 28.2}, "RPBE against PBEsol": {"on_each_member's_sign": {"agree": 3, "disagree": 0}, "on_each_pair's_order": {"agree": 3, "disagree": 0}, "mean_difference": 1.26, "mean_absolute_difference_as_percent_of_the_mean_size": 17.2, "mean_absolute_difference_in_changes_between_members_as_percent_of_their_mean_size": 19.6}}}]}